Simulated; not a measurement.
{"material": "amorphous Ge₂₁Te₆₅S₁₄", "family": "selector and phase-change alloys", "design": {"base": "Te", "second": "S", "second_percent": 14, "third": "Ge", "third_percent": 21, "fourth": null, "fourth_percent": 0}, "nominal_atomic_percent": {"Ge": 21.0, "S": 14.0, "Te": 65.0}, "method": "One cell of this glass, which learned potentials quenched from the melt and DFT then relaxed. One cell's values scatter about the glass's. The melts were cooled under a load, which was chosen to bring six trial glasses near their measured densities. So fast a quench leaves more disorder than a real glass has, and the composition may really crystallise or unmix. VASP then calculated the cells in r²SCAN+rVV10 at one k-point, without spin. A cell counts as relaxed if no force is over 0.15 eV/Å. A learned potential proposes how the ions follow a strain or a field, and directions in which it slides are pinned. That can leave one cell's modulus a fifth too high. The moduli are Voigt's averages, an upper bound. Neighbours are counted within 0.4 Å of the sum of their covalent radii but not across four-membered rings, and their means are over the atoms. The mean bond length averages each kind of bond's median. The formation energy is from the elements' crystals and molecules, whose runs had their own cutoff and k-meshes, with no correction. The electrons' responses are plain r²SCAN's. The spectrum is of independent electrons on a finer mesh, with the empty bands raised by HSE06's shift. Tauc's line is fitted where α is 100,000 to 400,000 per cm. The index is at 1550 nm, from that spectrum alone. The index leaves out the defects' absorption, below the Tauc gap or under 0.25 eV in r²SCAN. A nearly gapless cell's index can be a fifth from the others'.", "check_against_measurements": {"summary": "Against measurements on chalcogenide films and glasses, this method's mean error, and its root-mean-square error in a change, were: density 3% low and 4% (32 cases, and 1 with no value); Young's modulus 14% low and 20% (32 cases); index 7% high and 11% (18 cases); dielectric constant κ 4% high and 24% (8 cases, and 2 with no value); Tauc gap 22% low and 29% (27 cases). Over amorphous materials of all sorts, they were 1% high and 2% for 50 bond lengths, and 1% high and 13% for 53 coordination numbers. Between like materials the Tauc gap did no better than predicting no change. There were too few cases to judge dielectric constant κ. No formation energy or thermal conductivity was compared.", "properties": {"density": {"bar": "met", "least_change_taken_as_resolved": "10%"}, "Young's modulus": {"bar": "missed, with an error in a change of 20%, against a bar of 13% and 44% for predicting no change", "least_change_taken_as_resolved": "22%"}, "refractive index": {"bar": "missed, with an error in a change of 11%, against a bar of 3.5% and 22% for predicting no change", "least_change_taken_as_resolved": "13%"}, "mean bond length": {"bar": "missed, with an error in a change of 2.7% among films, against a bar of 2% and 22% for predicting no change", "least_change_taken_as_resolved": "4%"}, "mean coordination number": {"bar": "missed, with an error in a change of 13% (15% among films), against a bar of 10% and 69% for predicting no change", "least_change_taken_as_resolved": "17%"}}, "failed": {"Tauc gap, between like materials": "an error in a change of 29%, against a bar of 9% and 24% for predicting no change"}}, "atoms_in_the_cell": {"Ge": 21, "S": 14, "Te": 65}, "density_g_per_cm3": 5.016, "youngs_modulus_gpa": 18.994, "mean_coordination": 2.52, "mean_bond_length_angstrom": 2.602, "formation_energy_ev_per_atom": -0.009, "refractive_index": 3.852, "tauc_gap_ev": 0.821, "bulk_modulus_gpa": 14.752, "shear_modulus_gpa": 7.388, "hse06_gap_between_levels_at_gamma_ev": 0.377, "failures": ["It gave no response to a field. Its gap in r²SCAN is under 0.25 eV, which is too narrow for a finite field."], "structure_from_the_learned_potential": {"cubic_cell_side_angstrom": 14.995, "positions_angstrom": {"Ge": [[3.986, 8.165, 3.841], [14.109, 3.322, 4.011], [8.3, 4.705, 1.175], [12.559, 13.386, 7.043], [12.581, 1.203, 9.504], [12.308, 10.632, 4.916], [2.517, 7.669, 10.63], [1.038, 10.947, 10.641], [13.557, 13.361, 3.328], [11.063, 7.377, 9.532], [13.177, 9.241, 11.83], [13.392, 4.245, 7.618], [0.353, 6.831, 13.063], [7.437, 8.337, 1.771], [14.755, 4.887, 0.757], [4.543, 14.817, 8.435], [1.904, 7.66, 1.074], [4.694, 6.65, 7.742], [6.438, 1.732, 6.449], [7.034, 1.567, 2.821], [9.839, 10.608, 11.097]], "S": [[13.524, 11.381, 6.665], [14.46, 8.805, 13.597], [12.967, 3.427, 9.642], [3.565, 6.663, 2.199], [2.354, 6.79, 14.041], [13.414, 11.147, 3.064], [14.876, 6.875, 1.778], [14.27, 9.746, 9.93], [10.895, 13.172, 8.521], [11.876, 7.419, 11.645], [6.524, 0.901, 8.54], [2.566, 9.633, 11.697], [14.071, 5.103, 13.648], [0.633, 6.484, 10.91]], "Te": [[4.111, 13.29, 10.473], [2.657, 12.911, 13.879], [11.24, 7.308, 1.269], [7.671, 4.027, 6.163], [9.398, 8.575, 5.306], [11.223, 2.817, 12.85], [9.823, 5.78, 14.358], [12.909, 6.799, 7.822], [11.122, 0.119, 0.627], [6.023, 7.575, 14.696], [14.367, 14.894, 8.143], [2.068, 12.034, 8.491], [7.444, 4.398, 12.532], [5.746, 14.877, 12.272], [5.299, 10.141, 14.0], [9.644, 3.819, 8.12], [6.692, 8.27, 8.016], [12.78, 3.636, 1.795], [8.641, 1.578, 12.484], [7.665, 12.077, 0.245], [11.846, 11.321, 12.606], [1.924, 13.432, 1.562], [6.137, 9.709, 11.35], [5.969, 9.804, 3.34], [8.264, 12.675, 10.846], [8.501, 8.577, 12.116], [12.868, 0.768, 12.073], [10.444, 9.775, 8.709], [10.197, 0.535, 8.606], [0.94, 4.319, 7.087], [13.734, 14.038, 0.82], [4.47, 2.383, 12.069], [9.34, 2.57, 2.177], [9.85, 11.423, 5.104], [8.928, 5.856, 9.867], [2.061, 3.665, 0.963], [2.607, 1.453, 8.16], [9.596, 13.242, 1.964], [6.66, 12.001, 7.047], [1.02, 1.54, 3.406], [0.236, 12.631, 12.523], [9.662, 9.553, 1.1], [3.971, 2.269, 5.692], [5.722, 0.656, 0.729], [1.764, 1.997, 11.857], [0.658, 14.09, 4.718], [4.606, 6.219, 11.396], [7.597, 0.026, 4.812], [6.079, 4.069, 14.963], [4.184, 6.045, 5.312], [0.373, 5.516, 4.662], [1.952, 10.275, 1.388], [11.98, 8.085, 4.476], [7.943, 6.262, 3.209], [12.189, 2.938, 5.724], [1.195, 1.51, 14.507], [5.294, 13.056, 1.489], [4.596, 4.535, 9.235], [9.781, 13.948, 12.787], [5.579, 3.568, 3.51], [11.478, 14.231, 4.751], [4.568, 10.155, 7.735], [1.908, 9.729, 4.104], [2.426, 7.974, 8.065], [4.468, 13.428, 6.241]]}}, "structure_relaxed_by_dft": {"cubic_cell_side_angstrom": 15.036, "positions_angstrom": {"Ge": [[4.049, 8.256, 3.956], [14.106, 3.291, 4.065], [8.314, 4.745, 0.967], [12.62, 13.209, 7.175], [12.431, 1.045, 9.548], [12.248, 10.454, 5.061], [2.569, 7.71, 10.711], [1.181, 10.966, 10.682], [13.711, 13.078, 3.46], [11.224, 7.331, 9.622], [13.327, 9.287, 11.867], [13.378, 4.118, 7.672], [0.404, 6.909, 13.163], [7.366, 8.743, 1.512], [14.878, 4.915, 0.767], [4.576, 14.9, 8.331], [1.99, 7.755, 1.131], [4.682, 6.588, 7.808], [6.428, 1.965, 6.432], [7.115, 1.66, 2.787], [9.926, 10.496, 11.193]], "S": [[13.52, 11.18, 6.803], [14.583, 8.902, 13.677], [12.912, 3.253, 9.686], [3.793, 6.875, 2.157], [2.406, 6.815, 14.158], [13.511, 10.84, 3.266], [0.035, 6.874, 1.872], [14.441, 9.794, 9.967], [10.832, 13.135, 8.527], [12.117, 7.397, 11.697], [6.461, 1.105, 8.514], [2.65, 9.649, 11.819], [14.095, 5.227, 13.74], [0.699, 6.512, 11.012]], "Te": [[4.149, 13.486, 10.475], [2.746, 12.517, 13.992], [11.152, 7.234, 1.288], [7.695, 4.261, 6.259], [9.025, 8.682, 4.96], [11.217, 2.875, 13.014], [9.914, 5.807, 14.255], [13.17, 6.685, 8.044], [11.471, 0.355, 1.018], [5.479, 8.63, 14.694], [14.346, 14.67, 8.454], [2.241, 11.959, 8.476], [7.25, 4.257, 12.49], [5.631, 0.092, 12.287], [5.96, 10.908, 13.206], [9.644, 3.784, 8.178], [6.832, 8.103, 7.947], [12.837, 3.78, 1.822], [8.59, 1.824, 12.658], [7.971, 12.288, 0.125], [11.933, 11.302, 12.672], [2.196, 13.732, 1.462], [6.468, 9.558, 10.58], [6.164, 9.879, 3.636], [8.383, 12.634, 11.028], [8.54, 8.406, 12.062], [12.302, 0.453, 12.097], [10.577, 9.721, 8.795], [10.157, 0.435, 8.382], [0.893, 4.217, 7.147], [13.627, 13.589, 0.897], [4.151, 2.48, 12.102], [9.429, 2.714, 2.162], [9.852, 11.479, 5.075], [9.107, 5.835, 10.076], [1.974, 3.391, 0.744], [2.529, 1.341, 7.856], [9.677, 13.598, 2.095], [6.815, 12.072, 7.057], [0.852, 1.363, 3.442], [0.394, 12.731, 12.487], [9.725, 9.631, 0.741], [3.969, 2.383, 5.586], [5.913, 0.515, 0.756], [1.504, 2.024, 11.675], [0.69, 14.044, 4.883], [4.637, 6.25, 11.422], [7.734, 0.27, 4.885], [5.998, 4.054, 15.035], [4.22, 6.06, 5.338], [0.415, 5.443, 4.714], [1.976, 10.347, 1.536], [11.695, 7.899, 4.805], [7.774, 6.502, 2.867], [12.089, 3.011, 5.707], [0.643, 1.533, 14.293], [4.861, 13.315, 2.029], [4.407, 4.488, 9.325], [9.573, 13.703, 13.258], [5.674, 3.726, 3.299], [11.667, 14.102, 4.86], [4.716, 10.208, 7.795], [1.84, 9.603, 4.237], [2.516, 8.065, 8.145], [4.625, 13.473, 6.169]]}}, "run_times": ["melt and quench on a learned NEP in LAMMPS, and an anneal on PET-MAD-S 1.6, 6 runs (100 atoms): 758 to 999 s each on 4 vCPUs (AMD EPYC).", "r²SCAN+rVV10 relaxation in VASP, 6 runs (100 atoms): 791 to 1,543 s each on 16 vCPUs (AMD EPYC, Intel Xeon).", "r²SCAN response to a field in VASP, 2 runs (100 atoms): 1,945 to 5,964 s each on 16 vCPUs (AMD EPYC, Intel Xeon).", "r²SCAN+rVV10 force constants in VASP, 2 runs (100 atoms): 683 to 957 s each on 16 vCPUs (AMD EPYC, Intel Xeon).", "r²SCAN+rVV10 elastic constants in VASP, 6 runs (100 atoms): 761 to 2,133 s each on 16 vCPUs (AMD EPYC, Intel Xeon).", "HSE06 levels in VASP, 4 runs (100 atoms): 114 to 328 s each on 16 vCPUs (AMD EPYC, Intel Xeon).", "r²SCAN optical spectrum in VASP, 4 runs (100 atoms): 483 to 916 s each on 16 vCPUs (AMD EPYC, Intel Xeon).", "r²SCAN response to a field in VASP, with no result, 2 runs: 166 to 12,648 s each on 16 vCPUs (AMD EPYC)."]}